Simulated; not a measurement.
{"formula": "RuTe2", "space_group": "Pnnm", "property": "lattice thermal conductivity", "of": {"temperature_K": 300}, "method": {"name": "the phonons' Boltzmann equation with three-phonon, four-phonon and isotope scattering, and wave-like tunnelling between branches, on forces from r²SCAN", "program": "The DFT code, phono3py 4.13 and FourPhonon 1.3, with our own scripts for the force constants", "known_error": "In our test of r²SCAN near 300 K on 44 crystals that are bonded in three dimensions, it lay typically 13% above single crystals' measured values and 50% above polycrystals', and one in ten was off by a factor of 2."}, "notes": ["The conductivity is a mean over directions, for the perfect lattice as it is at 0 K, whether or not that survives to this temperature.", "The force constants were fitted to the forces in 156 randomly displaced supercells, with Born charges found by perturbation theory with r²SCAN.", "The strongest bonds set the cubic forces' share, which says little of a loosely held atom.", "The carriers' medians are weighted by the heat that each mode carries, and that of the free path needn't be the product of the other two. These medians follow whichever modes still carry the heat, so more scattering can raise them.", "Branches are counted from the lowest at each wavevector.", "The phonons' mesh has 2,431 wavevectors, and a listed mode's share of the heat is that of all its equivalent wavevectors together. The modes nearest Γ also stand for the longer waves that the mesh misses, so their shares, and those of the lowest frequencies, depend on the mesh.", "The grains' walls are taken to scatter every phonon. The values by axis within one grain have the bulk crystal's tunnelling.", "Wavevectors q are in the reciprocal axes of the conventional cell.", "The values leave out spin–orbit coupling."], "caution": "The crystal's structure or ground state is in some doubt; see the notes after the results.", "values": {"conductivity_W_per_m_K": 23, "conductivity_by_axis_W_per_m_K": {"a": 22, "b": 21, "c": 26}, "isotopically_pure_conductivity_W_per_m_K": 27, "conductivity_in_100_nm_grains_W_per_m_K": 13, "conductivity_by_axis_within_one_100_nm_grain_W_per_m_K": {"a": 12, "b": 11, "c": 14}, "frequency_below_which_heat_is_carried_in_100_nm_grains_cm-1": {"50%": 98, "90%": 163}, "percent_of_heat_by_the_lowest_three_branches_in_100_nm_grains": 56, "lattice_thermal_diffusivity_mm2_per_s": 14, "isochoric_heat_capacity_MJ_per_m3_K": 1.69, "heat_carriers": {"median_free_path_nm": 72, "median_speed_km_per_s": 2.5, "median_lifetime_ps": 29, "percent_of_heat_capacity_that_carries_half_the_heat": 4.2}, "frequency_below_which_heat_is_carried_cm-1": {"50%": 78, "90%": 148}, "percent_of_heat_by_frequency_cm-1": {"0 to 40": 19, "40 to 60": 15, "60 to 80": 16, "80 to 100": 15, "100 to 120": 10, "120 to 140": 10, "140 to 160": 6, "160 to 180": 3, "over 180": 3}, "percent_of_heat_by_branch": {"1": 28, "2": 19, "3": 22, "4": 7, "5": 6, "6": 5, "7 to 18": 12}, "modes_that_carry_the_most_heat": [{"branch": 3, "at": "q = (1/13, 0, 0)", "equivalent_wavevectors": 2, "frequency_cm-1": 22, "speed_km_per_s": 4.6, "lifetime_ps": 330, "percent_of_heat": 1.4}, {"branch": 3, "at": "q = (0, 0, 1/17)", "equivalent_wavevectors": 2, "frequency_cm-1": 24, "speed_km_per_s": 4.9, "lifetime_ps": 240, "percent_of_heat": 1.2}, {"branch": 3, "at": "q = (0, 1/11, 1/17)", "equivalent_wavevectors": 4, "frequency_cm-1": 32, "speed_km_per_s": 4.8, "lifetime_ps": 140, "percent_of_heat": 1.0}, {"branch": 3, "at": "q = (0, 1/11, 0)", "equivalent_wavevectors": 2, "frequency_cm-1": 26, "speed_km_per_s": 5.4, "lifetime_ps": 180, "percent_of_heat": 1.0}, {"branch": 1, "at": "q = (1/13, 1/11, 1/17)", "equivalent_wavevectors": 8, "frequency_cm-1": 21, "speed_km_per_s": 2.7, "lifetime_ps": 200, "percent_of_heat": 0.9}, {"branch": 3, "at": "q = (1/13, 1/11, 1/17)", "equivalent_wavevectors": 8, "frequency_cm-1": 42, "speed_km_per_s": 5.0, "lifetime_ps": 60, "percent_of_heat": 0.9}, {"branch": 2, "at": "q = (1/13, 1/11, 0)", "equivalent_wavevectors": 4, "frequency_cm-1": 20, "speed_km_per_s": 3.0, "lifetime_ps": 250, "percent_of_heat": 0.8}, {"branch": 3, "at": "q = (1/13, 0, 1/17)", "equivalent_wavevectors": 4, "frequency_cm-1": 36, "speed_km_per_s": 5.1, "lifetime_ps": 81, "percent_of_heat": 0.7}], "heat_capacity_weighted_anharmonic_linewidth_percent_of_frequency": 0.2, "cubic_forces_at_classical_thermal_displacements_percent_of_harmonic": 12, "four_phonon_percent_of_heat_carrying_phonons_scattering": 4, "tunnelling_percent_of_conductivity": 0}, "structure": {"cell": {"a": 5.334, "b": 6.441, "c": 4.039}, "sites": [["Ru", "2a", 0, 0, 0], ["Te", "4g", 0.2196, 0.3671, 0]], "relaxed_in": "r²SCAN", "starting_structure": "a measured one from the Crystallography Open Database"}, "ground_state": {"method": "r²SCAN", "program": "dft", "energy_above_hull_meV_per_atom": 0, "magnetic_order": "none"}, "notes_on_the_results": {"notes": ["The conductivity would be 5% higher without four-phonon scattering, and 2% lower in the relaxation-time approximation.", "Our own correction for the longest sound waves, which phono3py's mesh samples poorly, gives 5% of the conductivity.", "By the fitted force constants, the lowest optical mode at Γ is 105 cm⁻¹, moving the atoms mostly along c, with 62% of its kinetic energy on Te and 38% on Ru; and the lowest mode of the waves that double the cell, at q = (0, 1/2, 0), is 64 cm⁻¹, moving the atoms mostly along c, with 69% of its kinetic energy on Te and 31% on Ru.", "A separate calculation of its harmonic spectrum, by frozen waves, found no imaginary mode at its own wavevectors.", "The remaining notes are on the crystal's structure and ground state.", "Without spin–orbit coupling, a narrow gap in r²SCAN of a compound of Sb, Te, Hg or Tl can be too wide as well as too narrow."]}, "run_times": {"this_property": ["Drawing of randomly displaced supercells: 1 s on 4 vCPUs (Intel Xeon).", "r²SCAN single point, 154 runs: from 16 s (18 atoms, 12 k-points) to 60 s (24 atoms, 18 k-points) on 4 vCPUs (AMD EPYC), summing to 68 min.", "r²SCAN single point, 6 runs: from 13 s (30 atoms, 18 k-points) to 23 s (30 atoms, 3×3×3 k-mesh) on 16 vCPUs (AMD EPYC), summing to 1.7 min.", "r²SCAN DFPT permittivity and Born charges with their ground state (6 atoms, 160 k-points, further k-points of its own for the field's response): 44 s on 4 vCPUs (AMD EPYC 9R45).", "phono3py and FourPhonon, phonon Boltzmann transport with three-phonon scattering and randomly sampled four-phonon processes, after a fit of force constants to given forces (6 atoms, 2,431 three-phonon q-points): 5.8 min on 16 vCPUs (AMD EPYC).", "Together these used 6.6 vCPU-hours."]}}